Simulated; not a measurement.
{"formula": "La6Mg23Sb", "space_group": "Fm-3m", "property": "core-level binding energy in X-ray photoemission", "of": {"line": "La 3d5/2"}, "method": {"name": "HSE06 without the valence electrons' spin–orbit coupling, with a core electron lifted to the Fermi level on one atom in a supercell of 30 atoms, and the valence electrons relaxed (ΔSCF)", "program": "dft", "known_error": "In our tests without moments, this calculation in HSE06 put 15 measured lines of elements past Ti too low by 0.4 to 2.8 eV, so only differences between one element's crystals should be set against measurements."}, "notes": ["A real line of La is often split, since a hole can change the filling of the f shell or couple to it, and this gives only one energy for it.", "The energies are the calculation's own, with no measured line to set their scale. In the supercell, the DFT code's search for a lower state of the electrons was off. Satellites, vibrations and surfaces are left out."], "values": {"binding_energy_from_the_fermi_level_eV": 827.27, "counted_from": "the Fermi level"}, "structure": {"cell": {"a": 14.712}, "sites": [["La", "24e", 0.2832, 0, 0], ["Mg", "4a", 0, 0, 0], ["Mg", "24d", 0, 0.25, 0.25], ["Mg", "32f", 0.1239, 0.1239, 0.1239], ["Mg", "32f", 0.328, 0.328, 0.328], ["Sb", "4b", 0.5, 0.5, 0.5]], "relaxed_in": "r²SCAN", "starting_structure": "a measured one from the Crystallography Open Database"}, "ground_state": {"method": "r²SCAN", "program": "dft", "energy_above_hull_meV_per_atom": 0, "magnetic_order": "none"}, "notes_on_the_results": {"notes": ["The same calculation in plain r²SCAN gives 829.26 eV. Part of that difference is the core's own, and alike in all of the element's crystals."]}, "run_times": {"this_property": ["HSE06 single point (30 atoms, 3×3×3 k-mesh): 61 s on 16 vCPUs (AMD EPYC).", "HSE06 ΔSCF core-level binding energy from a ground state and a spin-polarised core-hole run (30 atoms, 3×3×3 k-mesh): 33 min on 32 vCPUs (AMD EPYC).", "r²SCAN single point (30 atoms, 3×3×3 k-mesh): 14 s on 4 vCPUs (AMD EPYC).", "r²SCAN ΔSCF core-level binding energy from a ground state and a spin-polarised core-hole run (30 atoms, 3×3×3 k-mesh): 3.7 min on 16 vCPUs (AMD EPYC).", "Together these used 19 vCPU-hours."]}}